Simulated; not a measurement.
{"formula": "PbTi2O5", "space_group": "Pmmn", "property": "elastic stiffness", "method": {"name": "r²SCAN, from the stresses under strains of about 1% with the atoms relaxed, at 0 K", "program": "dft", "known_error": "In our tests of r²SCAN on semiconductors and insulators without moments, the bulk modulus was typically 6% from the measured one (167 crystals), and the shear modulus 4%, mostly too high (57)."}, "notes": ["The constants are the independent ones, in Voigt's notation, with x along a and y in the plane of a and b.", "The first three moduli are a polycrystal's, as Hill's means of Reuss's and Voigt's bounds, and they give the sound speeds and the Debye temperature. The hydrostatic bulk modulus is a single crystal's, in the limit of zero pressure. The minimum conductivity is Cahill's estimate of what vibrations alone would carry in the same solid fully disordered, at high temperature, and isn't the crystal's.", "An elastically stable crystal can still have unstable vibrations.", "The values leave out spin–orbit coupling.", "The remaining notes are on the crystal's structure and ground state.", "The gap in r²SCAN is typically 20 to 30% too narrow, by our tests."], "caution": "Some of these results are doubtful; see the notes after them.", "structure": {"origin_choice": 2, "cell": {"a": 3.744, "b": 11.586, "c": 5.071}, "sites": [["Pb", "2a", 0.25, 0.25, 0.1214], ["Ti", "4e", 0.25, 0.5954, 0.3965], ["O", "2b", 0.25, 0.75, 0.5317], ["O", "4e", 0.25, 0.0744, 0.4881], ["O", "4e", 0.25, 0.6158, 0.0637]], "relaxed_in": "r²SCAN", "starting_structure": "a calculated one, made by putting other elements into a structure from the Materials Project or the Crystallography Open Database and relaxing it with the learned potential PET-OMat"}, "values": {"bulk_modulus_GPa": 54.5, "shear_modulus_GPa": 36.7, "young_modulus_GPa": 89.9, "poisson_ratio": 0.23, "elastically_stable": true, "elastic_constants_GPa": {"C11": 202, "C12": 89.9, "C13": 47.6, "C22": 154, "C23": 29.3, "C33": 31.4, "C44": 32.9, "C55": 34.0, "C66": 91.9}, "density_g_per_cm3": 5.78, "hydrostatic_bulk_modulus_GPa": 29.0, "bulk_modulus_bounds_GPa": [29.0, 80.1], "shear_modulus_bounds_GPa": [26.9, 46.4], "universal_anisotropy_index": 5.4, "bulk_over_shear_modulus": 1.49, "young_moduli_along_x_y_z_GPa": [113, 111, 19.6], "linear_compressibilities_along_x_y_z_per_TPa": [-4.77, 2.24, 37.0], "longitudinal_sound_speed_km_per_s": 4.23, "transverse_sound_speed_km_per_s": 2.52, "mean_sound_speed_km_per_s": 2.79, "debye_temperature_K": 347, "minimum_lattice_thermal_conductivity_W_per_m_K": 0.9}, "ground_state": {"method": "r²SCAN", "program": "dft", "energy_above_hull_meV_per_atom": 39, "magnetic_order": "none"}, "notes_on_the_results": {"notes": ["The crystal is so anisotropic that its polycrystal's moduli are only a rough guide."]}, "run_times": {"this_property": ["r²SCAN relaxation in a fixed cell for the elastic constants, 7 runs (16 atoms, 100 k-points): from 7 s (1 step) to 17 s (6 steps) on 16 vCPUs (AMD EPYC), summing to 93 s."]}}